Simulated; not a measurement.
{"formula": "YbCo(OH)2Cl2", "space_group": "Pm", "property": "a calculation that gave no result", "of": {"calculation": "a sum over the Fermi surface"}, "method": {"name": "a sum over the Fermi surface, for the crystal as relaxed in r²SCAN+U+rVV10 (U = 2.3 eV on Co)", "program": "dft"}, "notes": ["The remaining notes are on the crystal's structure and ground state.", "r²SCAN binds trivalent Yb too weakly, by about 0.6 eV for each Yb atom beyond its usual error, and divalent YbCl₂ by 0.4, in our tests against measurement. It also puts Yb's filled 4f levels too high, which narrows the gap of a compound of divalent Yb or closes it.", "r²SCAN+U+rVV10 can choose the wrong magnetic order, or give one to a crystal that really has none.", "With a U, an order of the d orbitals can distort a crystal far more than it really does."], "caution": "The crystal's structure or ground state is in some doubt; see the notes after the results.", "structure": {"cell": {"a": 6.688, "b": 3.584, "c": 9.657, "beta": 92.31}, "sites": [["Yb", "1a", 0, 0, 0], ["Yb", "1b", 0.5, 0.5, 0.0015], ["Co", "1a", 0.2757, 0, 0.5648], ["Co", "1b", 0.8479, 0.5, 0.5016], ["O", "1a", 0.6696, 0, 0.9279], ["O", "1a", 0.7236, 0, 0.4521], ["O", "1b", 0.1425, 0.5, 0.4675], ["O", "1b", 0.1743, 0.5, 0.9305], ["H", "1a", 0.6624, 0, 0.8271], ["H", "1a", 0.6735, 0, 0.3571], ["H", "1b", 0.1645, 0.5, 0.3693], ["H", "1b", 0.1691, 0.5, 0.8297], ["Cl", "1a", 0.3423, 0, 0.1858], ["Cl", "1a", 0.9761, 0, 0.7052], ["Cl", "1b", 0.475, 0.5, 0.6895], ["Cl", "1b", 0.8416, 0.5, 0.1814]], "relaxed_in": "r²SCAN+U+rVV10 (U = 2.3 eV on Co)", "starting_structure": "a calculated one from the Open Quantum Materials Database"}, "ground_state": {"method": "r²SCAN+U+rVV10", "program": "dft", "energy_above_hull_meV_per_atom": 125, "magnetic_order": "ferromagnetic", "kind_of_order_is_decided_in_this_method": false}, "notes_on_the_results": {"notes": ["The sums over the Fermi surface didn't settle. Its pockets are too small for the densest k-meshes that were used.", "The remaining notes are on the crystal's structure and ground state.", "The crystal's relaxation began in space group P3m1 with 8 atoms in the primitive cell, and didn't keep that symmetry.", "The lowest calculated mixture of competing phases rests on the fitted energy of Co, with which that metal's compounds are usually off by 0.1 eV for each of its atoms, and seldom by over 0.3. Alloys and other metal-rich compounds of Co are left out in r²SCAN+U+rVV10, and one of them might lower the mixture.", "The magnetic order is undecided, since an order that lay near or below parallel spins in rougher runs has no final run on this structure.", "The ground state's Fermi level lies less than 0.1 eV below a gap of about 1.1 eV, with 1 hole between them for every 16 atoms.", "The crystal comes out as a metal with its U, which suits insulators: a U favours moments, and an order of charges or orbitals that would open a gap can be missed."]}, "run_times": {"this_calculation": ["r²SCAN+U+rVV10 single point with band energies, 35 runs (16 atoms, 396 k-points, spin-polarised): from 2.8 min (bands at 252 k-points) to 14 min (bands at 683 k-points) on 16 vCPUs, summing to 3.3 h.", "BoltzTraP2, band interpolation and Boltzmann transport, 4 runs (16 atoms, 9 bands): from 3 s (99 irreducible k-points) to 13 s (1,815 irreducible k-points) on 4 vCPUs (AMD EPYC), summing to 25 s.", "BoltzTraP2, band interpolation and Boltzmann transport, 2 runs (16 atoms, 9 bands): 58 s (5,076 irreducible k-points) and 11 min (14,332 irreducible k-points) on 32 vCPUs (Intel Xeon).", "Together these used 60 vCPU-hours."]}}